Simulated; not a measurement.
{"formula": "MoCoRu2", "space_group": "P4/mmm", "property": "Bader charges", "method": {"name": "r²SCAN, with Bader's analysis of the density", "program": "our DFT code", "known_error": "In our tests on over 100 crystals, our DFT code's and VASP's mean charges of an element differed by 0.01 e in the median, and by about 0.3 e at most, in perchlorates, where our DFT code's match a calculation with all the electrons."}, "notes": ["A Bader charge is not an oxidation state: in a salt it's usually smaller, and in an alloy it also counts how the atoms share the space.", "Our own script averages the atoms' charges, and gives any maximum of the density on a bond between two like atoms of a non-metal or metalloid to those atoms.", "Electrons between the atoms, as in an electride, count as an atom's unless the density has a maximum there.", "The remaining notes are on the crystal's structure and ground state.", "r²SCAN puts the magnetic metals Cr, Fe and Co too low in energy beside many of their compounds, so one that has been made can seem unstable, most of all where that element is among its competing phases.", "r²SCAN can give a metal moments that are too large, or that the real one lacks, and can choose the wrong order."], "caution": "The crystal's structure or ground state is in some doubt; see the notes after the results.", "structure": {"cell": {"a": 3.778, "c": 3.717}, "sites": [["Mo", "1a", 0, 0, 0], ["Co", "1c", 0.5, 0.5, 0], ["Ru", "2e", 0, 0.5, 0.5]], "relaxed_in": "r²SCAN", "starting_structure": "a calculated one from the Alexandria database"}, "values": {"mean_charges_e": {"Mo": 0.82, "Co": -0.06, "Ru": -0.38}, "mean_basin_volumes_Å3": {"Mo": 12.7, "Co": 11.0, "Ru": 14.7}}, "ground_state": {"method": "r²SCAN", "program": "our DFT code", "energy_above_hull_meV_per_atom": 109, "magnetic_order": "antiferromagnetic"}, "notes_on_the_results": {"notes": ["The remaining notes are on the crystal's structure and ground state.", "In its magnetic order, a distortion strains the crystal by up to 0.7%, which is averaged out in the structure that is given."]}, "run_times": {"this_property": ["Our DFT code, r²SCAN single point with Bader charges (8 atoms, 2,000 k-points, spin-polarised): 56 s on 16 vCPUs (AMD EPYC)."]}}